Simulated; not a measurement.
{"subject": "Diffusion of one Ti adatom on fcc Co(111)", "series": ["Adatoms on fcc Co(111), in which the adatom changes", "Ti adatoms on metals' close-packed faces, in which the substrate's metal changes"], "substrate": "The cell has Co₆₄ and one adatom, in 10.06 × 10.06 Å at 60°, and is 21.9 Å high. It was cut from the fcc crystal (a = 3.557 Å in RPBE), with close-packed rows along x, and its lowest 32 atoms are held. In RPBE the slab's moments of over 0.3 μB are all parallel. The clean slab was relaxed in each semilocal method, also from one random shake, which found nothing lower by over 0.02 eV. No other reconstruction was tried, whatever the real face does.", "method": {"RPBE": "Plane-wave PAW in the DFT code, with a cutoff of 420 eV (the middle of a smooth one), 3 × 3 k-points centred on Γ, Gaussian smearing of 0.15 eV extrapolated to zero, and a dipole correction. Spin is collinear, with a free moment. Each site and saddle is converged to 0.03 eV/Å on DFT's own forces, and each saddle's DFT curvature along its path is negative or nearly zero, unless a doubt says otherwise. Forces had an SCF tolerance of 1e-6 eV an atom, which is looser than the default. Each energy had the default, and the program's search for lower electronic states. In a magnetic slab that search keeps the order of the slab's moments.", "r²SCAN+rVV10": "Converged in the same way at its own lattice constant (-1.5%), with a cutoff of 510 eV. Its points began at RPBE's, and it had no search of its own for other sites or paths.", "search": "The learned potential PET-OMat-S v1.0.0, corrected to this case's 11 RPBE points, proposed the structures. From 6 unlike places it found 2 sites and traced 3 paths between sites, and 6 exchanges with one surface atom, of which DFT followed the lowest if it came within about 0.6 eV of the hops. Every energy here is DFT's, but which sites a saddle joins, and the stability of each point in other directions, rest on that corrected potential. An exchange that DFT didn't follow can still end far below the adatom's lowest site.", "left_out": "The energies have no zero-point or thermal part, and no spin–orbit coupling. The cell is neutral, and the surface has no defects but those named."}, "known_errors": ["Against 87 measured barriers on flat faces, mostly of metals, r²SCAN+rVV10's median error is 26% (0.08 eV), more often too high than too low, which misses our mark of 20%. Between cases that share an adatom or a substrate and differ by over 0.1 eV, it has the right order in 169 of 186 pairs, with a mean error of 47% of the mean difference. The measurements have errors too, and those of different laboratories sometimes differ severalfold. On the 67 that all three have, the median errors are 25% in r²SCAN+rVV10, 26% in PBEsol and 19% in RPBE.", "Against 26 measured adsorption energies of metal atoms, nearly all on metals, r²SCAN+rVV10's median error is 26% (0.53 eV; always guessing the measured median gives 15%), and it binds too strongly in 21. That misses our mark of 10%.", "A harder search from other starts, begun on another potential, was made for 24 random cases of this sort. It changed none of 31 barriers by over 0.03 eV, and 2 more had a value in only one of the searches. Rearranged structures are only met by chance, and it met one over 0.1 eV below the usual search's lowest in 1 of those cases. In one its lowest site was 1.6 eV (20%) higher.", "In 15 random cases on flat metals, two more layers with a finer k-mesh and more vacuum changed barriers by a mean of 0.01 eV (2% of their mean size) and at most 0.03 eV, and adsorption energies by a mean of 0.04 eV (1% or less of their mean size) and at most 0.14 eV. In 1 case the larger cell gave no barrier. In one more the two cells' lowest sites were unlike structures, 2.8 eV apart.", "In 11 random cases on flat metals, a wider cell changed barriers by a mean of 0.01 eV (3% of their mean size) and at most 0.07 eV, and adsorption energies by a mean of 0.04 eV (1% of their mean size) and at most 0.11 eV. In one more the two cells' lowest sites were unlike structures, 1.1 eV apart."], "meanings": "An adsorption energy is from the clean slab and the free atom, and is negative where the atom binds. A barrier for hopping is the highest saddle on the lowest route that was found from the adatom's lowest site to a copy of it, less that site's energy. A structure counts as rearranged, and not as a site, if an atom of the slab has left its place, or if the adatom lies over 2 Å below where it would touch the slab from above (by covalent radii).", "energies_eV": {"barrier for hopping, in the easiest direction": {"RPBE": 0.174, "r²SCAN+rVV10": 0.087}, "adsorption energy": {"RPBE": -4.893, "r²SCAN+rVV10": -5.174}}, "rates_per_second": {"about": "At 25, 100, 250 and 400 °C, for crossing one copy of that saddle from the site that its barrier counts from, by transition-state theory with no tunnelling or recrossing. Every method takes RPBE's prefactors, which treat the adatom alone, on a held slab, as a quantum harmonic oscillator. The prefactors haven't been checked against measurements, and an error of 0.1 eV in a barrier changes a rate 49-fold at 25 °C and 5.6-fold at 400 °C.", "hopping, in the easiest direction": {"prefactor": "2.9e12, 2.9e12, 2.9e12, 2.9e12 (from vibrations of 2.6, 2.6 and 7.5 THz at the site, and 2.4 and 7.3 THz across the saddle)", "note": "The barrier is under 3 kT from 100 °C in r²SCAN+rVV10, and from 400 °C in RPBE. The motion is then no longer by separate hops, and the rate is only a scale.", "RPBE": "3.3e9, 1.3e10, 6.0e10, 1.4e11", "r²SCAN+rVV10": "9.7e10, 1.9e11, 4.1e11, 6.4e11"}}, "routes_in_RPBE": {"barrier for hopping, in the easiest direction": "Routes of this height span the whole plane. On the corrected potential one of them has 1 move, of 2.5 Å, and advances by (-2.5, 0.0) Å."}, "sites_and_saddles_in_RPBE": {"lowest site": {"place": "an hcp hollow (above an atom of the second layer)", "nearest_neighbours_A": "3 Co at 2.27", "height_over_the_clean_slab's_outermost_atom_A": 1.69, "most_displaced_atom_of_the_slab": "Co, by 0.06 Å", "adatom's_Bader_charge_e": 0.95, "adatom's_Hirshfeld_moment_muB_along_the_top_layer's": -1.17, "change_in_the_work_function_eV": -1.02, "atoms_around_the_adatom_A": "Ti 0.00 0.00 0.00; Co 1.30 0.75 -1.69; Co 0.00 -1.51 -1.69; Co -1.31 0.75 -1.69; Co 2.49 -1.44 -1.66; Co 0.00 2.88 -1.66; Co -2.50 -1.44 -1.66; Co 0.00 0.00 -3.67; Co 3.77 0.72 -1.69; Co 2.51 2.90 -1.69; Co 1.26 -3.63 -1.69"}, "saddle of the hop": {"energy_over_the_lowest_site_eV": 0.174, "place": "0.3 Å from an fcc hollow (above no atom of the second layer)", "nearest_neighbours_A": "1 Co at 2.23, 1 Co at 2.24, 1 Co at 2.42", "height_over_the_clean_slab's_outermost_atom_A": 1.74, "most_displaced_atom_of_the_slab": "Co, by 0.06 Å", "adatom's_Bader_charge_e": 0.94, "adatom's_Hirshfeld_moment_muB_along_the_top_layer's": -1.22, "change_in_the_work_function_eV": -1.07, "adatom's_rough_share_of_the_motion_along_the_path": 0.94, "atoms_around_the_adatom_A": "Ti 0.00 0.00 0.00; Co 1.06 -0.90 -1.75; Co -0.25 1.37 -1.75; Co -1.50 -0.86 -1.70; Co 2.26 1.31 -1.69; Co -0.24 -3.03 -1.71; Co -2.74 1.32 -1.71; Co 1.03 0.60 -3.72; Co 3.54 -0.85 -1.73; Co 1.02 3.50 -1.73; Co -0.24 -1.59 -3.73; Co -1.50 0.59 -3.73; Co 2.28 -3.03 -1.74; Co -1.49 3.50 -1.74"}}, "clean_surface": {"work_function_eV": {"RPBE": 4.82, "r²SCAN+rVV10": 5.2}, "top_layer's_d_band_centre_from_the_Fermi_level_eV": {"RPBE": {"Co": -1.34}}, "largest_Hirshfeld_moment_of_an_atom_muB": {"RPBE": 1.76, "r²SCAN+rVV10": 1.86}}, "free_atom": {"moment_muB": {"RPBE": 3.7, "r²SCAN+rVV10": 4.0}, "note": "Each is that method's lowest state, while the real atom has 2 unpaired electrons (by ASE's table)."}, "run_times": ["r²SCAN+rVV10 relaxation of a bulk metal in the DFT code (1 atoms): 13 s on 8 vCPUs (AMD EPYC).", "r²SCAN+rVV10 relaxation of a clean slab (64 atoms): 470 s on 16 vCPUs (AMD EPYC).", "RPBE relaxation of a bulk metal in the DFT code (1 atoms): 6 s on 8 vCPUs (AMD EPYC).", "RPBE relaxation of a clean slab, 2 runs (64 atoms): 52 to 285 s each on 16 vCPUs (Intel Xeon).", "search for sites and paths on the learned potential PET-OMat-S v1.0.0 (65 atoms): 129 s on 8 vCPUs (Intel Xeon).", "RPBE single points that steer the search in the DFT code, 3 runs (65 atoms): 14 to 25 s each on one H100.", "search for sites and paths on the learned potential PET-OMat-S v1.0.0, corrected to the DFT points so far, 2 runs (65 atoms): 140 to 223 s each on 8 vCPUs (Intel Xeon).", "RPBE points that settle a minimum, and its search for lower states, in the DFT code (65 atoms): 30 s on one H100.", "RPBE points that settle a saddle, and its search for lower states, in the DFT code (65 atoms): 42 s on one H100.", "RPBE single point of a clean slab, with the search for lower states, in the DFT code (64 atoms): 154 s on 16 vCPUs (AMD EPYC).", "RPBE states of a free atom in the DFT code (1 atoms): 65 s on 8 vCPUs (AMD EPYC).", "RPBE single points for the adatom's vibrations in the DFT code, 2 runs (65 atoms): 24 to 25 s each on one H100.", "r²SCAN+rVV10 single point of a clean slab, with the search for lower states, in the DFT code (64 atoms): 532 s on 16 vCPUs (Intel Xeon).", "r²SCAN+rVV10 states of a free atom in the DFT code (1 atoms): 75 s on 8 vCPUs (AMD EPYC).", "r²SCAN+rVV10 points that settle a minimum, and its search for lower states, in the DFT code (65 atoms): 41 s on one H100.", "r²SCAN+rVV10 points that settle a saddle, and its search for lower states, in the DFT code (65 atoms): 110 s on one H100."]}